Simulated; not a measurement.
{"formula": "Al2O3", "space_group": "R-3c", "property": "a dopant's or impurity's charge states, levels and formation energy", "of": {"defect": "interstitial Mo"}, "series": ["Guests between the atoms in Al2O3 (R-3c)", "Mo between the atoms in different crystals"], "results": {"r²SCAN": {"method": {"name": "r²SCAN supercell at one k-point, searched from several starting structures in PBEsol, corrected for its size, and set against HSE06's band edges, with the energies of the states that are stable or nearly so from a larger supercell of 190 atoms", "program": "VASP 6.6.1 for the supercells and the alignment of the band edges, and our DFT code for the host's permittivities, gap in HSE06 and competing phases, with our own scripts for the search, the relaxations and the size correction", "known_error": "As it's run here, against 10 measured levels of interstitials (all in Si or Ge), this method was 0.08 eV off on average, or 7% of the gap (18% at worst), where guessing mid-gap is 27% off. Any that it didn't find in the gap (2) count as at its edge. That passed our mark. As it's run here, against 33 measured levels of 4d and 5d metals on a site (21 in Si or Ge), this method was 0.18 eV off on average, or 14% of the gap (35% at worst), and mostly too high, where guessing mid-gap is 26% off. Any that it didn't find in the gap (5) count as at its edge. That passed our mark. The tests of the method as it's run here weren't blind: the calculation, and our rules for which values count, were refined after results on those cases had been seen, though nothing was fitted to them. Formation energies were checked only for 8 interstitial 3d metals in Si, and were 0.43 eV (16%) from measured ones on average, and mostly too low.", "formation_energies": "They are VASP's, all lowered by 0.20 eV, which is our DFT code's difference from it on single points at a charge of +3, each with its own elements. That is because VASP's PAW files here are lighter."}, "values": {"host_band_gap_in_HSE06_eV": 8.11, "stable_charges": [6, 5, 4, 3, 2, 1, 0, -2], "transition_levels": [{"charges": "+6/+5", "above_valence_band_eV": 0.9, "below_conduction_band_eV": 7.21}, {"charges": "+5/+4", "above_valence_band_eV": 1.24, "below_conduction_band_eV": 6.87}, {"charges": "+4/+3", "above_valence_band_eV": 2.44, "below_conduction_band_eV": 5.66}, {"charges": "+3/+2", "above_valence_band_eV": 4.49, "below_conduction_band_eV": 3.62}, {"charges": "+2/+1", "above_valence_band_eV": 5.22, "below_conduction_band_eV": 2.89}, {"charges": "+1/0", "above_valence_band_eV": 6.07, "below_conduction_band_eV": 2.04}, {"charges": "0/-2", "above_valence_band_eV": 7.5, "below_conduction_band_eV": 0.6}], "formation_energy_with_fermi_level_at_valence_band_top_eV": {"+6": -8.44, "+5": -7.54, "+4": -6.3, "+3": -3.85, "+2": 0.63, "+1": 5.85, "0": 11.93, "-1": 20.1, "-2": 26.94, "-3": 35.6, "-4": 43.45}, "formation_energy_with_fermi_level_in_mid_gap_eV": 8.31, "growth_for_these_energies": {"favours_the_defect": "most", "chemical_potentials_from_elements_at_0_K_eV": {"Mo": 0.0}, "in_equilibrium_with": ["elemental Mo"]}, "unpaired_electrons": {"+6": 0, "+5": 1, "+4": 2, "+3": 3, "+2": 2, "+1": 1, "0": 0, "-2": 0}, "capture_of_a_carrier": {"charge_before": 2, "captures": "hole", "zero_phonon_line_eV": 4.49, "relaxation_energy_eV": 2.89, "mean_phonon_energy_meV": null, "huang_rhys_factor": null, "classical_barrier_to_nonradiative_capture_eV": null, "emission_peak_if_radiative_eV": 1.6, "emission_width_at_300_K_eV": null}}, "bader_charges": {"method": "Bader's partition of r²SCAN's density in our DFT code, on VASP's structures and spins, in units of e. They are usually much smaller than formal charges.", "by_the_cell's_charge": {"+6": {"guest": 2.85, "nearest_neighbours": [{"element": "O", "count": 6, "mean_charge": -1.37, "in_the_perfect_crystal": -1.73}]}, "+5": {"guest": 2.65, "nearest_neighbours": [{"element": "O", "count": 6, "mean_charge": -1.47, "in_the_perfect_crystal": -1.73}]}, "+4": {"guest": 2.32, "nearest_neighbours": [{"element": "O", "count": 6, "mean_charge": -1.55, "in_the_perfect_crystal": -1.73}]}, "+3": {"guest": 1.9, "nearest_neighbours": [{"element": "O", "count": 6, "mean_charge": -1.62, "in_the_perfect_crystal": -1.73}]}, "+2": {"guest": 1.1, "nearest_neighbours": [{"element": "Al", "count": 2, "mean_charge": 2.56, "in_the_perfect_crystal": 2.6}, {"element": "O", "count": 6, "mean_charge": -1.63, "in_the_perfect_crystal": -1.73}]}, "+1": {"guest": 0.52, "nearest_neighbours": [{"element": "Al", "count": 2, "mean_charge": 2.54, "in_the_perfect_crystal": 2.6}, {"element": "O", "count": 6, "mean_charge": -1.66, "in_the_perfect_crystal": -1.73}]}, "0": {"guest": -0.05, "nearest_neighbours": [{"element": "Al", "count": 2, "mean_charge": 2.53, "in_the_perfect_crystal": 2.6}, {"element": "O", "count": 6, "mean_charge": -1.7, "in_the_perfect_crystal": -1.73}]}, "−2": {"guest": -1.19, "nearest_neighbours": [{"element": "Al", "count": 4, "mean_charge": 2.45, "in_the_perfect_crystal": 2.6}, {"element": "O", "count": 5, "mean_charge": -1.69, "in_the_perfect_crystal": -1.73}]}}}, "second_code": {"method": "Our DFT code repeated the stable states in r²SCAN as single points on VASP's structures and spins, with its own PAW files and its own energies of the elements. It then searched each for a lower electronic state, with the spin free and the atoms held. The structures, the band edges, any change in a larger supercell and any hydrogen-like estimate are taken from the first calculation, so those aren't checked.", "levels_above_valence_band": {"(+6/+5)": {"VASP_eV": 0.9, "dft_eV": 0.87, "difference_as_percent_of_the_gap": -0.4}, "(+5/+4)": {"VASP_eV": 1.24, "dft_eV": 1.28, "difference_as_percent_of_the_gap": 0.5}, "(+4/+3)": {"VASP_eV": 2.44, "dft_eV": 2.47, "difference_as_percent_of_the_gap": 0.3}, "(+3/+2)": {"VASP_eV": 4.49, "dft_eV": 4.5, "difference_as_percent_of_the_gap": 0.1}, "(+2/+1)": {"VASP_eV": 5.22, "dft_eV": 5.26, "difference_as_percent_of_the_gap": 0.5}, "(+1/0)": {"VASP_eV": 6.07, "dft_eV": 6.1, "difference_as_percent_of_the_gap": 0.4}, "(0/−2)": {"VASP_eV": 7.5, "dft_eV": 7.48, "difference_as_percent_of_the_gap": -0.3}}, "formation_energy_from_the_elements_in_mid_gap": {"VASP_eV": 8.51, "dft_eV": 8.31, "difference_as_percent": -2.3}, "search_by_charge": {"+6": "It found no state more than 0.05 eV lower.", "+5": "It found no state more than 0.05 eV lower.", "+4": "It found no state more than 0.05 eV lower.", "+3": "It found no state more than 0.05 eV lower.", "+2": "It found no state more than 0.05 eV lower.", "+1": "It found no state more than 0.05 eV lower.", "0": "It found no state more than 0.05 eV lower.", "−2": "It found no state more than 0.05 eV lower."}}, "g0w0": {"method": "Our DFT code ran G₀W₀ from r²SCAN, without spin–orbit coupling, on the host's own cell, with a k-mesh of 3×3×3, and on the defect's closed shells, with the supercell's 80 sites and one k-point. A closed shell's quasiparticle gives the level with the atoms held, and our own code corrects that for the cell's size, taking its charge as a point. VASP's energy of the relaxation that follows is added where an electron leaves, and subtracted where one arrives. A level that takes several electrons at once is the mean of its steps. These levels weren't converged in the cell's size or checked against measurements, and a d or f level can depend strongly on the functional from which G₀W₀ starts.", "host's_gap_eV": 9.68, "levels": {"(+6/+5)": {"r²SCAN's_level_as_percent_of_HSE06's_gap": 11, "G₀W₀'s_level_above_its_valence_band_eV": 1.35, "as_percent_of_its_gap": 14, "steps": [{"from_charge": 6, "to_charge": 5, "G₀W₀'s_level_with_the_atoms_held_eV": 2.47, "r²SCAN's_relaxation_energy_eV": 0.96, "change_in_a_larger_supercell_eV": -0.16}]}, "(+1/0)": {"r²SCAN's_level_as_percent_of_HSE06's_gap": 75, "G₀W₀'s_level_above_its_valence_band_eV": 6.82, "as_percent_of_its_gap": 70, "steps": [{"from_charge": 0, "to_charge": 1, "G₀W₀'s_level_with_the_atoms_held_eV": 5.78, "r²SCAN's_relaxation_energy_eV": 1.08, "change_in_a_larger_supercell_eV": -0.05}]}, "(0/−2)": {"r²SCAN's_level_as_percent_of_HSE06's_gap": 93, "G₀W₀'s_level_above_its_valence_band_eV": 8.43, "as_percent_of_its_gap": 87, "steps": [{"from_charge": 0, "to_charge": -1, "G₀W₀'s_level_with_the_atoms_held_eV": 10.41, "r²SCAN's_relaxation_energy_eV": 1.04, "change_in_a_larger_supercell_eV": -0.09}, {"from_charge": -2, "to_charge": -1, "G₀W₀'s_level_with_the_atoms_held_eV": 6.54, "r²SCAN's_relaxation_energy_eV": 1.03, "change_in_a_larger_supercell_eV": 0.01}]}}}}, "HSE06": {"method": {"name": "HSE06 supercell at one k-point, with the atoms relaxed from where r²SCAN left them after a search in PBEsol, and also from where the other hybrid did, and corrected for its size, with r²SCAN's changes of energy in a larger supercell of 190 atoms", "program": "Our DFT code, after the semilocal runs in VASP 6.6.1, with our own scripts for the search, the relaxations and the size correction", "known_error": "As it's run here, against 9 measured levels of interstitials (all in Si or Ge), this method was 0.13 eV off on average, or 12% of the gap (28% at worst), where guessing mid-gap is 26% off. Any that it didn't find in the gap (2) count as at its edge. That missed our pass mark, since it lacked over a fifth of the levels. It gave no value for 1 more. As it's run here, against 33 measured levels of 4d and 5d metals on a site (21 in Si or Ge), this method was 0.12 eV off on average, or 10% of the gap (32% at worst), and mostly too high, where guessing mid-gap is 26% off. Any that it didn't find in the gap (6) count as at its edge. That passed our mark. The tests of the method as it's run here weren't blind: the calculation, and our rules for which values count, were refined after results on those cases had been seen, though nothing was fitted to them."}, "values": {"host_band_gap_eV": 8.12, "stable_charges": [6, 5, 4, 3, 2, 1, 0, -2, -4], "transition_levels": [{"charges": "+6/+5", "above_valence_band_eV": 0.5, "below_conduction_band_eV": 7.62}, {"charges": "+5/+4", "above_valence_band_eV": 1.0, "below_conduction_band_eV": 7.12}, {"charges": "+4/+3", "above_valence_band_eV": 2.28, "below_conduction_band_eV": 5.84}, {"charges": "+3/+2", "above_valence_band_eV": 4.39, "below_conduction_band_eV": 3.73}, {"charges": "+2/+1", "above_valence_band_eV": 5.09, "below_conduction_band_eV": 3.03}, {"charges": "+1/0", "above_valence_band_eV": 5.98, "below_conduction_band_eV": 2.14}, {"charges": "0/-2", "above_valence_band_eV": 7.38, "below_conduction_band_eV": 0.74}, {"charges": "-2/-4", "above_valence_band_eV": 8.04, "below_conduction_band_eV": 0.08}], "capture_of_a_carrier": {"charge_before": 2, "captures": "hole", "zero_phonon_line_eV": 4.39, "relaxation_energy_eV": 2.87, "mean_phonon_energy_meV": null, "huang_rhys_factor": null, "classical_barrier_to_nonradiative_capture_eV": null, "emission_peak_if_radiative_eV": 1.52, "emission_width_at_300_K_eV": null}}}, "DD-RSH-CAM": {"method": {"name": "DD-RSH-CAM supercell at one k-point, with the atoms relaxed from where r²SCAN left them after a search in PBEsol, and also from where the other hybrid did, and corrected for its size, with r²SCAN's changes of energy in a larger supercell of 190 atoms", "program": "Our DFT code, after the semilocal runs in VASP 6.6.1, with our own scripts for the search, the relaxations and the size correction", "known_error": "As it's run here, against 9 measured levels of interstitials (all in Si or Ge), this method was 0.23 eV off on average, or 20% of the gap (54% at worst), and mostly too high, where guessing mid-gap is 26% off. Any that it didn't find in the gap (2) count as at its edge. That missed our pass mark, since it lacked over a fifth of the levels. It gave no value for 1 more. As it's run here, against 31 measured levels of 4d and 5d metals on a site (21 in Si or Ge), this method was 0.17 eV off on average, or 13% of the gap (32% at worst), and mostly too high, where guessing mid-gap is 25% off. Any that it didn't find in the gap (6) count as at its edge. That passed our mark. It gave no value for 2 more. The tests of the method as it's run here weren't blind: the calculation, and our rules for which values count, were refined after results on those cases had been seen, though nothing was fitted to them."}, "values": {"host_band_gap_eV": 9.99, "stable_charges": [6, 5, 4, 3, 2, 1, 0, -2, -4], "transition_levels": [{"charges": "+6/+5", "above_valence_band_eV": 1.35, "below_conduction_band_eV": 8.64}, {"charges": "+5/+4", "above_valence_band_eV": 1.9, "below_conduction_band_eV": 8.09}, {"charges": "+4/+3", "above_valence_band_eV": 3.28, "below_conduction_band_eV": 6.71}, {"charges": "+3/+2", "above_valence_band_eV": 6.06, "below_conduction_band_eV": 3.93}, {"charges": "+2/+1", "above_valence_band_eV": 6.53, "below_conduction_band_eV": 3.46}, {"charges": "+1/0", "above_valence_band_eV": 7.43, "below_conduction_band_eV": 2.56}, {"charges": "0/-2", "above_valence_band_eV": 8.74, "below_conduction_band_eV": 1.25}, {"charges": "-2/-4", "above_valence_band_eV": 9.25, "below_conduction_band_eV": 0.74}], "capture_of_a_carrier": {"charge_before": 2, "captures": "hole", "zero_phonon_line_eV": 6.06, "relaxation_energy_eV": 3.28, "mean_phonon_energy_meV": null, "huang_rhys_factor": null, "classical_barrier_to_nonradiative_capture_eV": null, "emission_peak_if_radiative_eV": 2.78, "emission_width_at_300_K_eV": null}}}}, "agreement": "The functionals r²SCAN, HSE06 and DD-RSH-CAM agree that this defect can turn positive (a donor level) or negative (an acceptor level), but not on its charges: in r²SCAN it is stable at a charge of +6, +5, +4, +3, +2, +1, 0 and −2; in HSE06 and DD-RSH-CAM at +6, +5, +4, +3, +2, +1, 0, −2 and −4. A level counts here however deep it is, and needn't dope the crystal. Of the levels that can be compared, (+6/+5) differs most: r²SCAN, HSE06 and DD-RSH-CAM put it 11%, 6% and 14% of the way up their gaps, and differ by 8% of the gap. These results aren't independent: the hybrids start from r²SCAN's structures and spins, or from each other's, and try no other charge, and r²SCAN takes HSE06's band edges.", "formation_energy_from_the_elements_in_mid_gap": {"about": "The guest comes from its element at 0 K, and any atom that it replaces returns to its own, so no compound limits their chemical potentials. The Fermi level is in the middle of HSE06's gap, and each method has its own lowest charge there. The elements have r²SCAN's structures and magnetic orders in each method, but for weak moments and moves worth under 0.05 eV, and any change that r²SCAN found in a larger supercell is added in each. Unless it's noted otherwise, the r²SCAN and rev-vdW-DF2 values are VASP's, shifted by our DFT code's difference from it on single points in r²SCAN. The HSE06 value comes from the same code and supercells as its levels, with no dispersion forces. The rev-vdW-DF2 value comes from single points in VASP on r²SCAN's structures and spins, at each charge within 0.5 eV of the lowest in r²SCAN. HSE06's and rev-vdW-DF2's formation energies haven't been checked against measurements. The charge in mid-gap is +3 in r²SCAN, +3 in HSE06, +2 in rev-vdW-DF2. HSE06's value rests on elemental Mo, and a hybrid is poorly suited to a metal with partly filled d bands.", "r²SCAN": {"program": "VASP, shifted towards our DFT code", "charge": 3, "energy_eV": 8.31}, "HSE06": {"program": "our DFT code", "charge": 3, "energy_eV": 8.12, "by_charge_with_fermi_level_at_valence_band_top_eV": {"+6": -7.84, "+5": -7.34, "+4": -6.34, "+3": -4.06, "+2": 0.33, "+1": 5.41, "0": 11.39, "−2": 26.15, "−4": 42.23}}, "rev-vdW-DF2": {"program": "VASP, shifted towards our DFT code", "charge": 2, "energy_eV": 9.09}, "agreement": {"on_the_sign": "they agree", "spread_eV": 0.97, "spread_as_percent_of_the_mean_size": 11}}, "explaining_quantities": {"about": "These are for the first supercell, and the charges that came out stable, except those whose energy is only an estimate. Each functional relaxes from the last one's structure, and stops once it's predicted to gain under 8 meV more (16 in r²SCAN, after its first step), so distances may be a few hundredths of an Å off its own minimum, or still the last one's. One k-point can split bonds that should be equal, by as much as 6% for a soft centre in a narrow gap, and so a splitting of that size doesn't show a real distortion. A guest's move off its site may be false too. Orbitals are Kohn–Sham ones at the supercell's one k-point, which misses the band edges, and count from that functional's own valence-band top with no correction for the cell's charge, so they aren't transition levels. The nearest atoms needn't all be bonded.", "host_band_edges_on_r²SCAN's_structure_with_the_mean_potentials_aligned": {"r²SCAN": {"valence_band_top_eV": 0.0, "conduction_band_bottom_eV": 7.15}, "HSE06": {"valence_band_top_eV": -0.88, "conduction_band_bottom_eV": 7.23}}, "host_static_permittivity_in_r²SCAN_principal_values": [9.4, 9.4, 11.4], "r²SCAN": {"moments_and_shares": "within VASP's atomic spheres", "by_charge": {"+6": {"nearest_atoms_Å": {"O": [1.76, 1.76, 1.76, 2.13, 2.13, 2.14]}, "largest_move_of_a_host_atom_Å": 1.88, "the_cell's_moment_μB": 0, "highest_filled_orbital": {"eV": -0.26, "percent_on_the_guest": 0}, "lowest_empty_orbital": {"eV": 2.32, "percent_on_the_guest": 67}}, "+5": {"nearest_atoms_Å": {"O": [1.83, 1.86, 1.96, 1.99, 2.02, 2.15]}, "largest_move_of_a_host_atom_Å": 2.81, "the_cell's_moment_μB": 1, "moment_on_the_guest_μB": 0.84, "highest_filled_orbital": {"eV": 1.25, "percent_on_the_guest": 73}, "lowest_empty_orbital": {"eV": 2.1, "percent_on_the_guest": 76}}, "+4": {"nearest_atoms_Å": {"O": [1.88, 1.95, 2.03, 2.04, 2.07, 2.17]}, "largest_move_of_a_host_atom_Å": 2.81, "the_cell's_moment_μB": 2, "moment_on_the_guest_μB": 1.68, "highest_filled_orbital": {"eV": 1.89, "percent_on_the_guest": 77}, "lowest_empty_orbital": {"eV": 2.9, "percent_on_the_guest": 78}}, "+3": {"nearest_atoms_Å": {"O": [2.0, 2.03, 2.06, 2.08, 2.1, 2.16]}, "largest_move_of_a_host_atom_Å": 2.81, "the_cell's_moment_μB": 3, "moment_on_the_guest_μB": 2.52, "highest_filled_orbital": {"eV": 2.86, "percent_on_the_guest": 81}, "lowest_empty_orbital": {"eV": 5.45, "percent_on_the_guest": 88}}, "+2": {"nearest_atoms_Å": {"O": [2.08, 2.08, 2.08, 2.08, 2.09, 2.09], "Al": [2.28, 2.29]}, "largest_move_of_a_host_atom_Å": 0.36, "the_cell's_moment_μB": 2, "moment_on_the_guest_μB": 1.67, "highest_filled_orbital": {"eV": 2.73, "percent_on_the_guest": 68}, "lowest_empty_orbital": {"eV": 5.0, "percent_on_the_guest": 86}}, "+1": {"nearest_atoms_Å": {"O": [2.13, 2.13, 2.14, 2.14, 2.15, 2.15], "Al": [2.24, 2.25]}, "largest_move_of_a_host_atom_Å": 0.32, "the_cell's_moment_μB": 1, "moment_on_the_guest_μB": 0.83, "highest_filled_orbital": {"eV": 4.77, "percent_on_the_guest": 85}, "lowest_empty_orbital": {"eV": 5.53, "percent_on_the_guest": 86}}, "0": {"nearest_atoms_Å": {"O": [2.18, 2.18, 2.18, 2.19, 2.19, 2.19], "Al": [2.22, 2.22]}, "largest_move_of_a_host_atom_Å": 0.3, "the_cell's_moment_μB": 0, "highest_filled_orbital": {"eV": 5.3, "percent_on_the_guest": 85}, "lowest_empty_orbital": {"eV": 7.91, "percent_on_the_guest": 7}}, "-2": {"nearest_atoms_Å": {"O": [2.17, 2.18, 2.2, 2.21, 2.25], "Al": [2.26, 2.26, 2.51, 2.55]}, "largest_move_of_a_host_atom_Å": 1.4, "the_cell's_moment_μB": 0, "highest_filled_orbital": {"eV": 5.14, "percent_on_the_guest": 83}, "lowest_empty_orbital": {"eV": 7.92, "percent_on_the_guest": 30}}}}, "HSE06": {"moments_and_shares": "Hirshfeld's and Voronoi's, in our DFT code", "by_charge": {"+6": {"nearest_atoms_Å": {"O": [1.75, 1.75, 1.75, 2.1, 2.1, 2.11]}, "largest_move_of_a_host_atom_Å": 1.87, "the_cell's_moment_μB": 0, "highest_filled_orbital": {"eV": -0.3, "percent_on_the_guest": 0}, "lowest_empty_orbital": {"eV": 3.5, "percent_on_the_guest": 55}}, "+5": {"nearest_atoms_Å": {"O": [1.81, 1.85, 1.94, 1.97, 2.01, 2.13]}, "largest_move_of_a_host_atom_Å": 2.8, "the_cell's_moment_μB": 1, "moment_on_the_guest_μB": 0.77, "highest_filled_orbital": {"eV": 1.11, "percent_on_the_guest": 58}, "lowest_empty_orbital": {"eV": 3.47, "percent_on_the_guest": 62}}, "+4": {"nearest_atoms_Å": {"O": [1.88, 1.93, 2.01, 2.02, 2.05, 2.14]}, "largest_move_of_a_host_atom_Å": 2.81, "the_cell's_moment_μB": 2, "moment_on_the_guest_μB": 1.55, "highest_filled_orbital": {"eV": 1.86, "percent_on_the_guest": 62}, "lowest_empty_orbital": {"eV": 4.33, "percent_on_the_guest": 64}}, "+3": {"nearest_atoms_Å": {"O": [2.0, 2.02, 2.04, 2.07, 2.08, 2.13]}, "largest_move_of_a_host_atom_Å": 2.81, "the_cell's_moment_μB": 3, "moment_on_the_guest_μB": 2.32, "highest_filled_orbital": {"eV": 2.9, "percent_on_the_guest": 66}, "lowest_empty_orbital": {"eV": 6.79, "percent_on_the_guest": 66}}, "+2": {"nearest_atoms_Å": {"O": [2.07, 2.07, 2.07, 2.07, 2.07, 2.07], "Al": [2.29, 2.29]}, "largest_move_of_a_host_atom_Å": 0.37, "the_cell's_moment_μB": 2, "moment_on_the_guest_μB": 1.48, "highest_filled_orbital": {"eV": 2.99, "percent_on_the_guest": 51}, "lowest_empty_orbital": {"eV": 6.42, "percent_on_the_guest": 64}}, "+1": {"nearest_atoms_Å": {"O": [2.11, 2.11, 2.12, 2.12, 2.14, 2.14], "Al": [2.25, 2.26]}, "largest_move_of_a_host_atom_Å": 0.33, "the_cell's_moment_μB": 1, "moment_on_the_guest_μB": 0.73, "highest_filled_orbital": {"eV": 4.93, "percent_on_the_guest": 65}, "lowest_empty_orbital": {"eV": 7.0, "percent_on_the_guest": 62}}, "0": {"nearest_atoms_Å": {"O": [2.17, 2.17, 2.17, 2.17, 2.17, 2.17], "Al": [2.22, 2.22]}, "largest_move_of_a_host_atom_Å": 0.3, "the_cell's_moment_μB": 0, "highest_filled_orbital": {"eV": 5.51, "percent_on_the_guest": 63}, "lowest_empty_orbital": {"eV": 8.92, "percent_on_the_guest": 3}}, "-2": {"nearest_atoms_Å": {"O": [2.17, 2.18, 2.19, 2.19, 2.23], "Al": [2.26, 2.26, 2.51, 2.56]}, "largest_move_of_a_host_atom_Å": 1.41, "the_cell's_moment_μB": 0, "highest_filled_orbital": {"eV": 5.3, "percent_on_the_guest": 60}, "lowest_empty_orbital": {"eV": 8.96, "percent_on_the_guest": 9}}, "-4": {"nearest_atoms_Å": {"O": [2.17, 2.19, 2.23, 2.24], "Al": [2.25, 2.28, 2.46, 2.57, 2.57]}, "largest_move_of_a_host_atom_Å": 1.45, "the_cell's_moment_μB": 0, "highest_filled_orbital": {"eV": 5.09, "percent_on_the_guest": 41}, "lowest_empty_orbital": {"eV": 8.75, "percent_on_the_guest": 12}}}}, "DD-RSH-CAM": {"moments_and_shares": "Hirshfeld's and Voronoi's, in our DFT code", "by_charge": {"+6": {"nearest_atoms_Å": {"O": [1.74, 1.74, 1.73, 2.1, 2.1, 2.1]}, "largest_move_of_a_host_atom_Å": 1.89, "the_cell's_moment_μB": 0, "highest_filled_orbital": {"eV": -0.34, "percent_on_the_guest": 0}, "lowest_empty_orbital": {"eV": 5.57, "percent_on_the_guest": 56}}, "+5": {"nearest_atoms_Å": {"O": [1.79, 1.85, 1.93, 1.97, 2.0, 2.12]}, "largest_move_of_a_host_atom_Å": 2.81, "the_cell's_moment_μB": 1, "moment_on_the_guest_μB": 0.8, "highest_filled_orbital": {"eV": 0.9, "percent_on_the_guest": 56}, "lowest_empty_orbital": {"eV": 5.59, "percent_on_the_guest": 62}}, "+4": {"nearest_atoms_Å": {"O": [1.88, 1.94, 2.01, 2.01, 2.05, 2.13]}, "largest_move_of_a_host_atom_Å": 2.81, "the_cell's_moment_μB": 2, "moment_on_the_guest_μB": 1.59, "highest_filled_orbital": {"eV": 1.66, "percent_on_the_guest": 60}, "lowest_empty_orbital": {"eV": 6.44, "percent_on_the_guest": 65}}, "+3": {"nearest_atoms_Å": {"O": [2.0, 2.03, 2.04, 2.07, 2.08, 2.12]}, "largest_move_of_a_host_atom_Å": 2.82, "the_cell's_moment_μB": 3, "moment_on_the_guest_μB": 2.38, "highest_filled_orbital": {"eV": 2.79, "percent_on_the_guest": 66}, "lowest_empty_orbital": {"eV": 9.2, "percent_on_the_guest": 64}}, "+2": {"nearest_atoms_Å": {"O": [2.07, 2.07, 2.07, 2.07, 2.07, 2.07], "Al": [2.29, 2.29]}, "largest_move_of_a_host_atom_Å": 0.37, "the_cell's_moment_μB": 2, "moment_on_the_guest_μB": 1.52, "highest_filled_orbital": {"eV": 3.36, "percent_on_the_guest": 52}, "lowest_empty_orbital": {"eV": 8.86, "percent_on_the_guest": 62}}, "+1": {"nearest_atoms_Å": {"O": [2.11, 2.12, 2.12, 2.12, 2.14, 2.14], "Al": [2.25, 2.26]}, "largest_move_of_a_host_atom_Å": 0.33, "the_cell's_moment_μB": 1, "moment_on_the_guest_μB": 0.75, "highest_filled_orbital": {"eV": 5.31, "percent_on_the_guest": 66}, "lowest_empty_orbital": {"eV": 9.4, "percent_on_the_guest": 60}}, "0": {"nearest_atoms_Å": {"O": [2.17, 2.17, 2.17, 2.18, 2.18, 2.18], "Al": [2.22, 2.22]}, "largest_move_of_a_host_atom_Å": 0.3, "the_cell's_moment_μB": 0, "highest_filled_orbital": {"eV": 5.93, "percent_on_the_guest": 65}, "lowest_empty_orbital": {"eV": 10.9, "percent_on_the_guest": 2}}, "-2": {"nearest_atoms_Å": {"O": [2.17, 2.18, 2.19, 2.19, 2.22], "Al": [2.27, 2.27, 2.52, 2.57]}, "largest_move_of_a_host_atom_Å": 1.42, "the_cell's_moment_μB": 0, "highest_filled_orbital": {"eV": 5.71, "percent_on_the_guest": 61}, "lowest_empty_orbital": {"eV": 10.93, "percent_on_the_guest": 6}}, "-4": {"nearest_atoms_Å": {"O": [2.16, 2.19, 2.24, 2.24], "Al": [2.27, 2.29, 2.47, 2.58, 2.58]}, "largest_move_of_a_host_atom_Å": 1.45, "the_cell's_moment_μB": 0, "highest_filled_orbital": {"eV": 5.43, "percent_on_the_guest": 39}, "lowest_empty_orbital": {"eV": 10.55, "percent_on_the_guest": 13}}}}}, "structure": {"host": {"relaxed_in": "r²SCAN", "relaxed_by": "our DFT code", "cell": {"a": 4.759, "c": 12.996}, "sites": [["Al", "12c", 0, 0, 0.1481], ["O", "18e", 0.3064, 0, 0.25]], "starting_structure": "a measured one from the Crystallography Open Database"}, "defect_in_r²SCAN": {"supercell_vectors_Å": [[-4.759, -8.244, 0.0], [-9.519, 0.0, 0.0], [-4.759, -2.748, -8.664]], "the_16_nearest_atoms_from_the_guest_by_charge_Å": {"+6": [["O", 0.86, -1.39, -0.65], ["O", 0.77, 1.44, -0.66], ["O", -1.63, -0.06, -0.65], ["O", -0.72, 1.33, 1.5], ["O", 1.52, -0.05, 1.5], ["O", -0.8, -1.29, 1.5], ["Al", 0.0, 0.0, 2.58], ["Al", -0.02, 2.9, 0.26], ["Al", 2.53, -1.44, 0.26], ["Al", -2.51, -1.48, 0.26], ["Al", -2.42, 1.43, -1.56], ["Al", 2.45, 1.37, -1.56], ["Al", -0.03, -2.82, -1.56], ["O", -0.94, 1.38, -2.84], ["O", -0.73, -1.51, -2.84], ["O", 1.67, 0.12, -2.84]], "+5": [["O", 1.62, -0.24, 0.82], ["O", -0.85, 1.45, 0.81], ["O", 0.69, 1.23, -1.37], ["O", -1.46, -0.17, -1.34], ["O", -0.84, -1.62, 0.86], ["O", 0.73, -1.53, -1.32], ["Al", -0.03, 2.77, -0.52], ["Al", -0.03, -0.1, -2.83], ["Al", -0.02, -2.91, -0.25], ["Al", 2.5, -1.53, -0.56], ["Al", -2.55, -1.51, -0.52], ["O", 1.39, 2.61, 0.82], ["O", -3.1, -0.25, 0.81], ["Al", 2.38, 1.35, 1.73], ["Al", -2.47, 1.26, 1.71], ["O", 1.51, -2.8, 0.81]], "+4": [["O", -0.82, 1.5, 0.8], ["O", 1.75, -0.26, 0.81], ["O", -1.46, -0.17, -1.41], ["O", 0.73, 1.24, -1.44], ["O", -0.84, -1.68, 0.86], ["O", 0.75, -1.53, -1.34], ["Al", 0.01, 2.74, -0.56], ["Al", 0.0, -0.07, -2.81], ["Al", 0.01, -2.9, -0.27], ["Al", -2.49, -1.49, -0.55], ["Al", 2.52, -1.48, -0.56], ["O", 1.44, 2.61, 0.79], ["O", -3.05, -0.24, 0.78], ["Al", -2.42, 1.27, 1.67], ["Al", 2.42, 1.31, 1.66], ["O", 1.54, -2.81, 0.79]], "+3": [["O", -0.81, 1.61, 0.87], ["O", 1.82, -0.22, 0.88], ["O", 0.72, 1.3, -1.43], ["O", -0.86, -1.67, 0.9], ["O", -1.54, -0.1, -1.43], ["O", 0.75, -1.53, -1.32], ["Al", -0.03, -0.01, -2.74], ["Al", -0.01, 2.75, -0.5], ["Al", 0.0, -2.85, -0.23], ["Al", 2.5, -1.41, -0.5], ["Al", -2.49, -1.42, -0.54], ["O", 1.44, 2.66, 0.83], ["O", -3.06, -0.19, 0.81], ["Al", -2.4, 1.33, 1.69], ["Al", 2.4, 1.34, 1.69], ["O", 1.52, -2.77, 0.82]], "+2": [["O", -1.75, 0.07, 1.12], ["O", -0.94, -1.49, -1.11], ["O", 0.94, 1.49, 1.11], ["O", 0.82, -1.56, 1.12], ["O", 1.76, -0.07, -1.12], ["O", -0.82, 1.56, -1.12], ["Al", -0.01, -0.01, 2.28], ["Al", 0.0, 0.0, -2.29], ["Al", -2.46, -1.44, 0.25], ["Al", 2.48, -1.41, 0.25], ["Al", 2.47, 1.44, -0.25], ["Al", -2.48, 1.42, -0.25], ["Al", -0.01, 2.86, 0.25], ["Al", 0.01, -2.86, -0.25], ["O", -3.09, -0.12, -1.08], ["O", 1.65, -2.61, -1.08]], "+1": [["O", 0.97, 1.53, 1.12], ["O", -0.97, -1.53, -1.12], ["O", -1.81, 0.08, 1.14], ["O", 1.81, -0.08, -1.15], ["O", 0.83, -1.62, 1.15], ["O", -0.83, 1.62, -1.15], ["Al", -0.01, -0.03, 2.24], ["Al", 0.01, 0.03, -2.25], ["Al", 2.45, -1.4, 0.25], ["Al", -2.45, 1.4, -0.25], ["Al", 2.44, 1.43, -0.25], ["Al", -2.44, -1.43, 0.25], ["Al", -0.01, 2.84, 0.23], ["Al", 0.01, -2.84, -0.23], ["O", 3.09, 0.12, 1.09], ["O", -1.65, 2.62, 1.08]], "0": [["O", 1.85, -0.1, -1.15], ["O", 1.0, 1.55, 1.16], ["O", 0.85, -1.65, 1.15], ["O", -1.0, -1.55, -1.17], ["O", -0.86, 1.64, -1.17], ["O", -1.86, 0.1, 1.15], ["Al", 0.0, 0.01, 2.22], ["Al", -0.02, 0.0, -2.22], ["Al", 2.4, 1.4, -0.24], ["Al", -0.02, 2.79, 0.24], ["Al", 0.01, -2.79, -0.25], ["Al", -2.41, -1.4, 0.24], ["Al", 2.43, -1.38, 0.24], ["Al", -2.43, 1.38, -0.24], ["O", 1.45, 2.75, -1.09], ["O", -1.45, -2.75, 1.09]], "-2": [["O", -1.77, 0.32, 1.22], ["O", -0.75, 1.78, -1.01], ["O", 1.05, -1.33, 1.4], ["O", 1.92, 0.01, -1.08], ["O", 1.07, 1.62, 1.15], ["Al", 0.08, 0.12, 2.25], ["Al", 0.13, -0.12, -2.25], ["Al", 0.0, -2.43, -0.64], ["Al", -2.18, -1.27, 0.34], ["Al", -2.37, 1.5, -0.2], ["Al", 2.5, -1.27, 0.29], ["Al", 0.06, 2.93, 0.27], ["O", -0.44, -1.86, -2.25], ["Al", 2.52, 1.54, -0.21], ["O", -3.06, 0.05, -1.07], ["O", 1.83, -2.51, -1.08]]}}}, "notes": {"on all the methods": ["Charges from +6 to −4 were calculated, in a supercell of 80 atoms whose images lie 9.5 Å apart. There, at one mean-value k-point, away from Γ, VASP relaxed 301 defect structures with PBEsol, and then, with r²SCAN, the best at each charge that the defect held. A relaxation stops, often at its first step in the second functional, once it is predicted to gain under 4 meV more in the first or 8 meV in the second (16 after its first step), and that gain is counted. One that runs out of steps may have up to 50 meV left. The size correction (after Kumagai and Oba) uses a static permittivity of 9.4 to 11.4 by axis. Of the structures in PBEsol, 232 began from random places, at charges of +6, +5, +4, +3, +2, +1, 0, −1, −3 and −4. An earlier best structure at each such charge was also relaxed further in PBEsol, towards a tolerance of 0.2 meV. Where PBEsol left other forms near the best there, the lowest few were relaxed in r²SCAN too. Last, 14 in PBEsol began from the best structure of a nearby charge. That stage, with its finds carried to nearby charges, lowered the first supercell's own state by 4.34 eV at +6, 3.04 eV at +5, 2.34 eV at +4, 1.49 eV at +3 and 0.47 eV at −4. Since the first supercell's size can decide between close structures, one more of them, at a charge of +5, was relaxed in r²SCAN in a larger one too. For the charge +5 such a structure lies 0.15 eV (2% of HSE06's gap) below the earlier choice there, and 0.14 eV above it in the first supercell. It takes that one's place in both cells. A structure that was replaced didn't go on to the hybrids, in which it could be the lower. Afterwards the best structure was relaxed again in r²SCAN with another net moment: 0 μB at −2. Such starting structures were picked by the spins that a hybrid or a second code had found in a first pass, by close d orbitals, or by the next charge's new spin. That gave a lower state, in the first supercell by 1.64 eV at −2 (from 2 to 0 μB).", "Only its likeliest places and some random ones were calculated, so a lower one may have been missed.", "A guest that takes a host atom's site, and leaves that atom between the others, can count as this defect too, but the search often misses such forms. The values aren't compared with those of the two as separate defects, which may cost less.", "At a charge of +5, +4 and +3 it has in effect taken one Al's site in the first supercell, so the atom without a site is the host's.", "Only the nearest neighbours are listed, so longer bonds may be left out.", "Every value leaves out spin–orbit coupling, which in r²SCAN hardly changes the host's gap.", "The host was relaxed with its symmetry kept. On a coarser k-mesh that both codes took, VASP's gap with the supercell's PAW files differs from our DFT code's in HSE06 by −0.025 eV (−0.3%), and in DD-RSH-CAM by −0.117 eV (−1.2%). The conduction-band bottom is set by our DFT code's gap, so depths below it from VASP's cells would change by as much against VASP's own.", "DD-RSH-CAM's share of exact exchange comes from the electronic permittivity in r²SCAN, and wasn't made self-consistent. Fitted to the screening in the random-phase approximation on r²SCAN's bands, its inverse range is 1.56 Å⁻¹.", "The search can still miss a lower structure. In 91 settled defects of a random sample, twelve further random starting structures at each charge that they held lowered the least energy at some Fermi level by over 0.1 eV in 11, in r²SCAN's first supercell. The median of those falls was 0.4 eV (17% of the gap), and the largest 1.9 eV. Counting unstable charges too, 27 of 424 states fell by over 0.1 eV. This record's search had one more round than was tested there, and how often that still misses a structure wasn't measured.", "At a charge of −4, the search's last stage replaced its earlier state, for a gain of under 0.5 eV. That earlier state could still be the lower in a larger supercell or a hybrid.", "To scale any error here, 0.1 eV is 1.2% of this crystal's gap in HSE06. The tests and other runs of ours that the methods' notes cite mostly used earlier builds of the programs."], "on r²SCAN": ["Aligned by the mean electrostatic potential, HSE06's valence-band top lies 0.88 eV below r²SCAN's, and its conduction-band bottom 0.07 eV above r²SCAN's, whose gap is 7.15 eV with the supercell's settings. Unless it is said below, a deep level stays put while those edges move, so its depth changes by that edge's shift.", "With r²SCAN, VASP also relaxed the states that are stable or nearly so in a larger supercell, of 190 atoms whose images lie 12.7 Å apart, and corrected them likewise. That changed their energies by −0.12 eV at +6, −0.28 eV at +5, −0.18 eV at +4, −0.06 eV at +3, −0.12 eV at +2, −0.10 eV at +1, −0.15 eV at 0, −0.24 eV at −1, −0.22 eV at −2, −0.27 eV at −3 and −0.18 eV at −4. The results include those changes, while the structures and the relaxation that follows a capture are the first cell's. Any other charge takes the change of the nearest one that was repeated, or of that one's earlier structure where the larger cell chose another. Counting from the valence-band top, and with the structures that the larger cell chose, the first cell alone gave (+6/+5) at 1.06 eV; (+5/+4) at 1.14 eV; (+4/+3) at 2.32 eV; (+3/+2) at 4.55 eV; (+2/+1) at 5.20 eV; (+1/0) at 6.12 eV; (0/−2) at 7.54 eV. A still larger cell might move (+6/+5), (+5/+4) and (+4/+3) by up to as much again, either way.", "The level (0/−2) takes more than one electron at once (negative U), and there the charge −1 lies 0.66 eV higher.", "At a charge of +4, with two unpaired electrons and 91% of the atoms' spin on one Mo, it has 6 O at 1.88 to 2.17 Å, and one Al atom has moved 2.8 Å away from it. At a charge of +3, with three unpaired electrons and 91% of the atoms' spin on one Mo, it has 6 O at 2.00 to 2.16 Å, and one Al atom has moved 2.8 Å away from it. At a charge of +5, with one unpaired electron and 83% of the atoms' spin on one Mo, it has 6 O at 1.83 to 2.15 Å, and one Al atom has moved 2.8 Å away from it. At a charge of +2, with two unpaired electrons and 88% of the atoms' spin on one Mo, it has 6 O at 2.08 Å and 2 Al at 2.28 Å. At a charge of +6, it has 6 O at 1.76 to 2.14 Å, and 2 Al atoms have moved 1.5 to 1.9 Å away from it.", "At a charge of −4 it or the atoms near it can rearrange, but the best such structure that was found misses being stable by 0.29 eV where it comes nearest: it has 4 O at 2.17 to 2.27 Å and 5 Al at 2.25 to 2.58 Å, and 2 O atoms have moved 1.3 to 1.4 Å away from it.", "At a charge of +2 the defect can capture a hole from the valence-band top, which frees 4.49 eV. The atoms then rearrange, by 23.7 amu^½ Å in mass-weighted distance, and give 2.89 eV to phonons, so the emission peaks at 1.60 eV. Of that relaxation, 0.75 eV is the correction for the cell's size, mostly for the ions' polarisation beyond it. The motion and its forces are only those within the cell. An atom moves by 1.5 Å or more, even to the nearest copy of the final structure. Any error in HSE06's gap passes into these energies. So this capture's relaxation probably includes a step from one well to another, which one pair of parabolas doesn't describe, and no phonon energy, Huang–Rhys factor, barrier or width is given. This isn't the light of a transition within Mo's own d or f shells, which wasn't calculated. The hole is taken from its band's edge, though by this method it first traps itself in this crystal, by 0.80 eV, which would lower the zero-phonon line by as much. In our tests of an earlier version of this method in GaN, emission peaks were 0.15 to 0.9 eV too low, or 4 to 26% of its gap. The guest has a host atom's site at a charge of +3 but not at +2, so the zero-phonon line and any relaxation energy include that rearrangement, which a capture may not bring about.", "Where Mo has a partly filled d or f shell, its levels are less sure, since r²SCAN misplaces such a shell. At a charge of +6 the correction for the cell's size is 8.9 eV. It takes the charge as a point, and hasn't been tested here at so high a charge, so what rests on that state is less sure than usual.", "With the Fermi level less than 1.57 eV above the valence-band top its energy is below zero, so it would form until it had pushed the Fermi level back.", "The size correction reaches 8.9 eV in the first supercell, so the energy at a charge of +6, +5, +4, +3 and +2 is less sure. By this method, the last hole at a charge of +6 is bound hardly more deeply, if at all, than one that traps itself in the perfect crystal, which gains 0.80 eV with its self-interaction avoided. So it may belong or pass to the host, and that charge may not be stable. Its structure at a charge of +1, 0 and −2 isn't described here, and may differ by bonds that are broken or made. HSE06 often makes so wide a gap too narrow, by a few tenths of an eV or, in the widest, by over 2 eV, so levels may lie further from one edge or both than is given, and one just inside the true gap may be missed. The edges' error also passes into the formation energies of charged states, and of those with a shallow or localised carrier.", "The chemical potentials rest on energies at 0 K in r²SCAN, by our DFT code, of the elements, the host and any competing phases, each relaxed within its symmetry and searched for lower magnetic states in small cells. Those phases were picked from lists of known and predicted crystals by earlier calculations and learned potentials' estimates, so one may have been missed. Unmeasured cells that seem to be only the host with a little of the guest weren't counted."], "on HSE06": ["Our DFT code then relaxed the perfect cell and 14 of the defect's structures in HSE06, on the same lattice. The perfect cell's atoms hardly moved. The valence-band top and the gap of 8.12 eV are HSE06's by our DFT code for the crystal's own cell, whose atoms were relaxed likewise, but on a k-mesh and with its symmetry kept. That widened the gap by 0.01 eV.", "At each structure's end our DFT code searched for a lower electronic state, with the net spin free. The atoms were held in that search, so it can miss a state that is lower only once they have moved. For the states that count it found none more than 0.03 eV lower.", "At a charge of −3 the defect was also relaxed from the structure and spin that it has in DD-RSH-CAM, which gave the state that counts, whose gain on relaxing is from there. At a charge of −4 the defect was also relaxed from the structure and spin that it has in DD-RSH-CAM, which gave the state that counts, whose gain on relaxing is from there.", "With r²SCAN, VASP also relaxed the states that are stable or nearly so in a larger supercell, of 190 atoms whose images lie 12.7 Å apart, and corrected them likewise. That changed their energies by −0.12 eV at +6, −0.28 eV at +5, −0.18 eV at +4, −0.06 eV at +3, −0.12 eV at +2, −0.10 eV at +1, −0.15 eV at 0, −0.24 eV at −1, −0.22 eV at −2, −0.27 eV at −3 and −0.18 eV at −4. HSE06 wasn't run in that cell, and its energies at those charges are given the same changes. A still larger cell might move a level by up to as much again, either way. Any other charge takes the change of the nearest one that was repeated, or of that one's earlier structure where the larger cell chose another.", "As the Fermi level rises through the gap, the defect's charge goes from +6 to +5, then +4, then +3, then +2, then +1, then 0, then −2, then −4. (+6/+5) lies 0.50 eV above the valence-band top and 7.62 eV below the conduction-band bottom. (+5/+4) lies 1.00 eV above the valence-band top and 7.12 eV below the conduction-band bottom. (+4/+3) lies 2.28 eV above the valence-band top and 5.84 eV below the conduction-band bottom. (+3/+2) lies 4.39 eV above the valence-band top and 3.73 eV below the conduction-band bottom. (+2/+1) lies 5.09 eV above the valence-band top and 3.03 eV below the conduction-band bottom. (+1/0) lies 5.98 eV above the valence-band top and 2.14 eV below the conduction-band bottom. (0/−2) lies 7.38 eV above the valence-band top and 0.74 eV below the conduction-band bottom. It takes more than one electron at once (negative U), and there the charge −1 lies 0.70 eV higher. (−2/−4) lies 8.04 eV above the valence-band top and 0.08 eV below the conduction-band bottom. It takes more than one electron at once (negative U), and there the charge −3 lies 0.47 eV higher.", "Counting from the valence-band top, the study from r²SCAN's energies, in HSE06's gap of 8.11 eV on r²SCAN's structure, has (+6/+5) at 0.90 eV; (+5/+4) at 1.24 eV; (+4/+3) at 2.44 eV; (+3/+2) at 4.49 eV; (+2/+1) at 5.22 eV; (+1/0) at 6.07 eV; (0/−2) at 7.50 eV.", "At a charge of +4, with two unpaired electrons and 78% of the atoms' spin on one Mo, it has 6 O at 1.88 to 2.14 Å, and one Al atom has moved 2.8 Å away from it. At a charge of +5, with one unpaired electron and 74% of the atoms' spin on one Mo, it has 6 O at 1.81 to 2.13 Å, and one Al atom has moved 2.8 Å away from it. At a charge of +3, with three unpaired electrons and 77% of the atoms' spin on one Mo, it has 6 O at 2.00 to 2.13 Å, and one Al atom has moved 2.8 Å away from it. At a charge of +6, it has 6 O at 1.75 to 2.11 Å, and 2 Al atoms have moved 1.5 to 1.9 Å away from it. At a charge of +2, with two unpaired electrons and 74% of the atoms' spin on one Mo, it has 6 O at 2.07 Å and 2 Al at 2.29 Å.", "The defect's own relaxation in HSE06 gained 0.04 eV at +6, 0.04 eV at +5, 0.03 eV at +4, 0.03 eV at +3, 0.02 eV at +2, 0.03 eV at +1, 0.01 eV at 0, 0.06 eV at −1, 0.02 eV at −2, 0.08 eV at −3 and 0.12 eV at −4.", "At a charge of +2 the defect can capture a hole from the valence-band top, which frees 4.39 eV. The atoms then rearrange, by 23.8 amu^½ Å in mass-weighted distance, and give 2.87 eV to phonons, so the emission peaks at 1.52 eV. Of that relaxation, 0.75 eV is the correction for the cell's size, mostly for the ions' polarisation beyond it. The motion and its forces are only those within the cell. An atom moves by 1.5 Å or more, even to the nearest copy of the final structure. Any error in HSE06's gap passes into these energies. So this capture's relaxation probably includes a step from one well to another, which one pair of parabolas doesn't describe, and no phonon energy, Huang–Rhys factor, barrier or width is given. This isn't the light of a transition within Mo's own d or f shells, which wasn't calculated. This hybrid's light, as it's calculated here, wasn't checked against measurement. The guest has a host atom's site at a charge of +3 but not at +2, so the zero-phonon line and any relaxation energy include that rearrangement, which a capture may not bring about.", "Where Mo has a partly filled d or f shell, its levels are less sure, since its starting structures and spins come from semilocal functionals, and a hybrid too can misplace such a shell. That near the conduction-band bottom, and at so high a charge, (−2/−4) may not lie in the gap at all, given the error of the correction for the cell's size. At a charge of +6 the correction for the cell's size is 6.8 eV. It takes the charge as a point, and hasn't been tested here at so high a charge, so what rests on that state is less sure than usual.", "In the study in r²SCAN, the last hole at a charge of +6 is bound hardly more deeply, if at all, than one that traps itself in the perfect crystal, which gains 0.80 eV with its self-interaction avoided. So it may belong or pass to the host, and that charge may not be stable. HSE06 often makes so wide a gap too narrow, by a few tenths of an eV or, in the widest, by over 2 eV, so levels may lie further from one edge or both than is given, and one just inside the true gap may be missed."], "on DD-RSH-CAM": ["Our DFT code then relaxed the perfect cell and 13 of the defect's structures in DD-RSH-CAM, on the same lattice. The perfect cell's atoms hardly moved. The valence-band top and the gap of 9.99 eV are DD-RSH-CAM's by our DFT code for the crystal's own cell, whose atoms were relaxed likewise, but on a k-mesh and with its symmetry kept. That widened the gap by 0.01 eV. DD-RSH-CAM's share of exact exchange falls from 100% at short range to 32% at long range, which is the inverse of the crystal's electronic permittivity, and is half way between at 0.3 Å.", "At each structure's end our DFT code searched for a lower electronic state, with the net spin free. The atoms were held in that search, so it can miss a state that is lower only once they have moved. For the states that count it found none more than 0.03 eV lower.", "At a charge of −4 the defect was also relaxed from the structure and spin that it has in HSE06, which gave no clearly lower state that it holds tightly.", "With r²SCAN, VASP also relaxed the states that are stable or nearly so in a larger supercell, of 190 atoms whose images lie 12.7 Å apart, and corrected them likewise. That changed their energies by −0.12 eV at +6, −0.28 eV at +5, −0.18 eV at +4, −0.06 eV at +3, −0.12 eV at +2, −0.10 eV at +1, −0.15 eV at 0, −0.24 eV at −1, −0.22 eV at −2, −0.27 eV at −3 and −0.18 eV at −4. DD-RSH-CAM wasn't run in that cell, and its energies at those charges are given the same changes. A still larger cell might move a level by up to as much again, either way. Any other charge takes the change of the nearest one that was repeated, or of that one's earlier structure where the larger cell chose another.", "As the Fermi level rises through the gap, the defect's charge goes from +6 to +5, then +4, then +3, then +2, then +1, then 0, then −2, then −4. (+6/+5) lies 1.35 eV above the valence-band top and 8.64 eV below the conduction-band bottom. (+5/+4) lies 1.90 eV above the valence-band top and 8.09 eV below the conduction-band bottom. (+4/+3) lies 3.28 eV above the valence-band top and 6.71 eV below the conduction-band bottom. (+3/+2) lies 6.06 eV above the valence-band top and 3.93 eV below the conduction-band bottom. (+2/+1) lies 6.53 eV above the valence-band top and 3.46 eV below the conduction-band bottom. (+1/0) lies 7.43 eV above the valence-band top and 2.56 eV below the conduction-band bottom. (0/−2) lies 8.74 eV above the valence-band top and 1.25 eV below the conduction-band bottom. It takes more than one electron at once (negative U), and there the charge −1 lies 0.68 eV higher. (−2/−4) lies 9.25 eV above the valence-band top and 0.74 eV below the conduction-band bottom. It takes more than one electron at once (negative U), and there the charge −3 lies 0.43 eV higher.", "Counting from the valence-band top, the study from r²SCAN's energies, in HSE06's gap of 8.1 eV, has (+6/+5) at 0.90 eV; (+5/+4) at 1.24 eV; (+4/+3) at 2.44 eV; (+3/+2) at 4.49 eV; (+2/+1) at 5.22 eV; (+1/0) at 6.07 eV; (0/−2) at 7.50 eV. That puts (+6/+5) 7.21 eV, (+5/+4) 6.87 eV, (+4/+3) 5.67 eV, (+3/+2) 3.62 eV, (+2/+1) 2.89 eV, (+1/0) 2.04 eV and (0/−2) 0.61 eV below HSE06's conduction-band bottom.", "At a charge of +4, with two unpaired electrons and 79% of the atoms' spin on one Mo, it has 6 O at 1.88 to 2.13 Å, and one Al atom has moved 2.8 Å away from it. At a charge of +5, with one unpaired electron and 75% of the atoms' spin on one Mo, it has 6 O at 1.79 to 2.12 Å, and one Al atom has moved 2.8 Å away from it. At a charge of +3, with three unpaired electrons and 79% of the atoms' spin on one Mo, it has 6 O at 2.00 to 2.12 Å, and one Al atom has moved 2.8 Å away from it. At a charge of +6, it has 6 O at 1.73 to 2.10 Å, and 2 Al atoms have moved 1.5 to 1.9 Å away from it. At a charge of +2, with two unpaired electrons and 76% of the atoms' spin on one Mo, it has 6 O at 2.07 Å and 2 Al at 2.29 Å.", "The defect's own relaxation in DD-RSH-CAM gained 0.12 eV at +6, 0.10 eV at +5, 0.06 eV at +4, 0.05 eV at +3, 0.05 eV at +2, 0.05 eV at +1, 0.03 eV at 0, 0.14 eV at −1, 0.07 eV at −2, 0.27 eV at −3 and 0.20 eV at −4.", "At a charge of +2 the defect can capture a hole from the valence-band top, which frees 6.06 eV. The atoms then rearrange, by 23.8 amu^½ Å in mass-weighted distance, and give 3.28 eV to phonons, so the emission peaks at 2.78 eV. Of that relaxation, 0.78 eV is the correction for the cell's size, mostly for the ions' polarisation beyond it. The motion and its forces are only those within the cell. An atom moves by 1.5 Å or more, even to the nearest copy of the final structure. Any error in DD-RSH-CAM's gap passes into these energies. So this capture's relaxation probably includes a step from one well to another, which one pair of parabolas doesn't describe, and no phonon energy, Huang–Rhys factor, barrier or width is given. This isn't the light of a transition within Mo's own d or f shells, which wasn't calculated. This hybrid's light, as it's calculated here, wasn't checked against measurement. The guest has a host atom's site at a charge of +3 but not at +2, so the zero-phonon line and any relaxation energy include that rearrangement, which a capture may not bring about.", "Where Mo has a partly filled d or f shell, its levels are less sure, since its starting structures and spins come from semilocal functionals, and a hybrid too can misplace such a shell. At a charge of +6 the correction for the cell's size is 6.9 eV. It takes the charge as a point, and hasn't been tested here at so high a charge, so what rests on that state is less sure than usual.", "In the study in r²SCAN, the last hole at a charge of +6 is bound hardly more deeply, if at all, than one that traps itself in the perfect crystal, which gains 0.80 eV with its self-interaction avoided. So it may belong or pass to the host, and that charge may not be stable. In our tests on oxides of Zn, Cd or main-group metals, DD-RSH-CAM's gap was usually wider than the measured one, in nine of them by 0.7 eV on average. So this gap may be too wide, and levels may lie nearer one edge or both than is given."]}, "run_times": ["HSE06 single point, with a search for lower states, in our DFT code (80 atoms): 145 s on 8 vCPUs (AMD EPYC).", "HSE06 relaxation, with a search for lower states, in our DFT code, 5 runs (80 to 81 atoms): 60 to 907 s each on 8 vCPUs (AMD EPYC, Intel Xeon).", "HSE06 band edges of the host in our DFT code (10 atoms): 10 s on 16 vCPUs (AMD EPYC).", "HSE06 relaxation of the host's own cell in our DFT code (10 atoms): 27 s on 8 vCPUs (Intel Xeon).", "HSE06 band edges of the host in our DFT code (10 atoms): 23 s on 8 vCPUs (AMD EPYC).", "HSE06 relaxation, with a search for lower states, in our DFT code, 11 runs (81 atoms): 17 to 31 s each on one H200.", "DD-RSH-CAM single point, with a search for lower states, in our DFT code (80 atoms): 190 s on 8 vCPUs (AMD EPYC).", "DD-RSH-CAM relaxation, with a search for lower states, in our DFT code, 4 runs (80 to 81 atoms): 142 to 1,018 s each on 8 vCPUs (AMD EPYC, Intel Xeon).", "DD-RSH-CAM band edges of the host in our DFT code (10 atoms): 16 s on 16 vCPUs (AMD EPYC).", "DD-RSH-CAM relaxation of the host's own cell in our DFT code (10 atoms): 128 s on 8 vCPUs (Intel Xeon).", "DD-RSH-CAM band edges of the host in our DFT code (10 atoms): 110 s on 8 vCPUs (Intel Xeon).", "DD-RSH-CAM relaxation, with a search for lower states, in our DFT code, 12 runs (80 to 81 atoms): 21 to 56 s each on one H200.", "HSE06 single point, with a search for lower states, in our DFT code (81 atoms): 12 s on one H200.", "DD-RSH-CAM single point, with a search for lower states, in our DFT code (81 atoms): 22 s on one H200.", "HSE06 single point of a reference in our DFT code (1 atoms): 21 s on 8 vCPUs (AMD EPYC).", "r²SCAN single point, with a search for lower states, in our DFT code, 9 runs (80 to 81 atoms): 26 to 122 s each on 8 vCPUs (AMD EPYC, Intel Xeon).", "r²SCAN single point of a reference in our DFT code (1 atoms): 4 s on 8 vCPUs (AMD EPYC).", "G₀W₀ of the host in our DFT code (10 atoms): 29 s on 16 vCPUs (Intel Xeon).", "G₀W₀ of a doped supercell in our DFT code, 3 runs (81 atoms): 27 to 37 s each on 16 vCPUs (AMD EPYC)."]}